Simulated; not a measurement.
{"formula": "ScCu4Al", "space_group": "F-43m", "property": "Bader charges", "method": {"name": "r²SCAN, with Bader's analysis of the density", "program": "our DFT code", "known_error": "In our tests on over 100 crystals, our DFT code's and VASP's mean charges of an element differed by 0.01 e in the median, and by about 0.3 e at most, in perchlorates, where our DFT code's match a calculation with all the electrons."}, "notes": ["A Bader charge is not an oxidation state: in a salt it's usually smaller, and in an alloy it also counts how the atoms share the space.", "Our own script averages the atoms' charges, and gives any maximum of the density on a bond between two like atoms of a non-metal or metalloid to those atoms.", "Electrons between the atoms, as in an electride, count as an atom's unless the density has a maximum there."], "structure": {"cell": {"a": 6.893}, "sites": [["Sc", "4a", 0, 0, 0], ["Cu", "16e", 0.6247, 0.6247, 0.6247], ["Al", "4c", 0.25, 0.25, 0.25]], "relaxed_in": "r²SCAN", "starting_structure": "a calculated one from the Alexandria database"}, "values": {"mean_charges_e": {"Sc": 1.57, "Cu": -0.52, "Al": 0.51}, "mean_basin_volumes_Å3": {"Sc": 10.7, "Cu": 14.2, "Al": 14.2}}, "ground_state": {"method": "r²SCAN", "program": "our DFT code", "energy_above_hull_meV_per_atom": 0, "magnetic_order": "none"}, "run_times": {"this_property": ["Our DFT code, r²SCAN single point with Bader charges (6 atoms, 10×10×10 k-mesh): 13 s on 4 vCPUs (AMD EPYC)."]}}